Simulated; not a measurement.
{"formula": "CoSi", "space_group": "P2_13", "property": "the elastic constants, and the bulk, shear and Young's moduli", "method": {"name": "small strains, starting from the crystal as relaxed in vdW-DF2", "program": "VASP 6.6.1", "run_in": "vdW-DF2", "as_run": ["VASP strained the relaxed crystal, in vdW-DF2."], "in_general": "The cell is strained slightly along each independent direction, its atoms are relaxed, and the elastic constants are read from the stresses, in the ground state's own method and magnetic order. The moduli are Hill's means for a dense polycrystal at 0 K. They say how a perfect crystal gives at first, and nothing of when it yields or breaks. Our DFT code, VASP or ABINIT gives the forces and stresses, and our own scripts fit the constants to them. Outside our DFT code they also relax the atoms, and they correct VASP's stress for its cutoff."}, "notes": ["VASP strained the relaxed crystal, in vdW-DF2."], "structure": {"cell": {"a": 4.522}, "sites": [["Co", "4a", 0.1086, 0.1086, 0.1086], ["Si", "4a", 0.4085, 0.4085, 0.4085]], "relaxed_in": "vdW-DF2", "starting_structure": "a measured one from the Crystallography Open Database"}, "values": {"bulk_modulus_in_GPa": 165, "shear_modulus_in_GPa": 87, "Young's_modulus_in_GPa": 223}, "notes_on_the_results": {"notes": ["Elastic constants in GPa (atoms relaxed under strains of about 2%): C₁₁ = 266, C₁₂ = 115, C₄₄ = 96.1.", "A polycrystal, by Hill's mean: bulk modulus 165 GPa, shear modulus 87.2 GPa, Young's modulus 223 GPa, Poisson's ratio 0.28."]}, "run_times": {"this_calculation": ["The learned potential PET-OMat, finite-difference Hessian to precondition DFT's relaxation, 2 runs (8 atoms): 12 s each on 4 vCPUs (AMD EPYC).", "VASP, vdW-DF2 relaxation in a fixed cell for the elastic constants, 2 runs (8 atoms, 15×15×15 k-mesh, 3 steps): 29 to 31 min each on 16 vCPUs (Intel Xeon).", "Together these used 16 vCPU-hours."]}}